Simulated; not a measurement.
{"formula": "Sb2OSeS", "space_group": "C2/m", "property": "effective masses", "method": {"name": "r²SCAN+rVV10 without spin–orbit coupling or phonons, as the bare bands' conductivity masses, averaged over each edge's carriers at 300 K", "program": "The DFT code and BoltzTraP2 26.3.1", "known_error": "In our tests against HSE06 with spin–orbit coupling, r²SCAN's mean masses were 8% off for the electrons of 12 semiconductors and 13% off for the holes of nine, which were mostly too light."}, "notes": ["The layers lie in the bc plane.", "A carrier's mass is the harmonic mean over directions.", "The distance to the next band is the least at one k-point, among the states within 0.1 eV of the edge.", "Spin–orbit coupling on its heavy atoms can change the masses markedly.", "Coordinates of k are in the reciprocal axes of the conventional cell.", "The remaining notes are on the crystal's structure and ground state.", "The gap in r²SCAN+rVV10 is typically 20 to 30% too narrow, by our tests."], "values": {"electron_mass_mₑ": 0.36, "electron_masses_by_direction_mₑ": {"along a": 0.13, "along b": 2.0, "normal to the ab plane": 2.9}, "electron_mass_within_layers_mₑ": 1.6, "electron_density_of_states_mass_mₑ": 0.73, "effective_density_of_conduction_states_at_300_K_per_cm3": 1.6e+19, "conduction_bottom_at": "zone-boundary point k = (1, 0, −0.5)", "distance_to_the_next_conduction_band_eV": 0.39, "hole_mass_mₑ": 1.1, "hole_masses_by_direction_mₑ": {"at 5° from a": 0.61, "along b": 1.6, "at 5° from the normal to the ab plane": 2.1}, "hole_mass_within_layers_mₑ": 1.8, "hole_density_of_states_mass_mₑ": 2.5, "effective_density_of_valence_states_at_300_K_per_cm3": 1e+20, "valence_top_at": "near k = (0.99, 0, −0.15)", "distance_to_the_next_valence_band_eV": 0.02}, "structure": {"cell": {"a": 11.244, "b": 4.07, "c": 10.275, "beta": 103.62}, "sites": [["Sb", "4i", 0.1147, 0, 0.388], ["Sb", "4i", 0.2014, 0, 0.8669], ["O", "4i", 0.2554, 0, 0.0689], ["Se", "4i", 0.4171, 0, 0.808], ["S", "4i", 0.3355, 0, 0.4125]], "relaxed_in": "r²SCAN+rVV10", "starting_structure": "a calculated one, made by putting other elements into a structure from the Materials Project or the Crystallography Open Database and relaxing it with the learned potential PET-OMat"}, "ground_state": {"method": "r²SCAN+rVV10", "program": "dft", "energy_above_hull_meV_per_atom": 3, "magnetic_order": "none"}, "notes_on_the_results": {"notes": ["The valence band comes within 0.02 eV of its top at the zone-boundary point k = (1, 0, −0.5) too."]}, "run_times": {"this_property": ["r²SCAN+rVV10 single point with band energies, 5 runs (10 atoms, 48 k-points): from 8 s (bands at 69 k-points) to 20 s (bands at 320 k-points) on 16 vCPUs, summing to 75 s.", "r²SCAN+rVV10 single point with band energies, 2 runs (10 atoms, 48 k-points): 13 s (bands at 1 k-point) and 14 s (bands at 24 k-points) on 4 vCPUs (AMD EPYC).", "BoltzTraP2, band interpolation and Boltzmann transport (10 atoms, 4 bands, 598 irreducible k-points): 49 s on 4 vCPUs (AMD EPYC).", "Together these used 25 vCPU-minutes."]}}